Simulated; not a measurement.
{"formula": "CaGa2Sb2O7", "space_group": "R32", "property": "Pockels effect", "method": {"name": "r²SCAN perturbation theory for χ⁽²⁾, the Raman tensors, the Born charges and the vibrations at Γ, in a clamped cell at 0 K and at low optical frequency", "program": "The DFT code, with our own scripts for combining those by Veithen, Gonze and Ghosez's formula", "known_error": "In our tests on ten bulk crystals with gaps over 1.5 eV in r²SCAN, a main entry was typically 16% from the measured one and 0.6 to 1.3 times it, but three or four times off against films of AlN and GaN, and other entries were rougher."}, "notes": ["r is in Voigt's notation, with x along a and z along c. Symmetry gives the entries that aren't listed, and all change sign in the inverted crystal.", "Each largest value is over all polarisations of the light and directions of the field. The field's sense, which isn't given, is the one that makes r positive, and its parts' signs follow that.", "A field E changes the refractive index n by −n³rE/2.", "The values leave out spin–orbit coupling.", "The remaining notes are on the crystal's structure and ground state.", "The gap in r²SCAN is typically 20 to 30% too narrow, by our tests."], "values": {"largest_r_pm_per_V": 3.37, "largest_n3r_pm_per_V": 24.6, "largest_n3r_over_the_permittivity_along_the_field_pm_per_V": 1.39, "of_the_largest_r": {"light_polarised": "at θ = 77° from z and φ = 30° from x", "field": "along b", "electrons_part_pm_per_V": 0.87, "ions_part_pm_per_V": 2.5, "clamped_permittivity_along_the_field": 18.4, "vibrations_that_give_most": [{"frequency_cm-1": 40, "part_pm_per_V": 1.27, "kinetic_energy": "51% on O, 30% on Sb and 20% on Ga"}, {"frequency_cm-1": 176, "part_pm_per_V": 0.92, "kinetic_energy": "69% on Ca, 16% on O and 10% on Sb"}, {"frequency_cm-1": 68, "part_pm_per_V": 0.68, "kinetic_energy": "58% on O and 37% on Sb"}]}, "of_the_largest_n3r_over_the_permittivity": {"light_polarised": "at θ = 80° from z and φ = 30° from x", "field": "at θ = 48° from z and φ = 120° from x", "refractive_index": 1.94, "r_pm_per_V": 2.49, "electrons_part_pm_per_V": 0.65, "ions_part_pm_per_V": 1.84, "clamped_permittivity_along_the_field": 13.1, "vibrations_that_give_most": [{"frequency_cm-1": 40, "part_pm_per_V": 0.79, "kinetic_energy": "51% on O, 30% on Sb and 20% on Ga"}, {"frequency_cm-1": 176, "part_pm_per_V": 0.67, "kinetic_energy": "69% on Ca, 16% on O and 10% on Sb"}]}, "r_pm_per_V": {"r11": 3.2, "r41": 0.75}, "electrons_parts_pm_per_V": {"r11": 0.91, "r41": 0.0}, "ions_parts_pm_per_V": {"r11": 2.29, "r41": 0.75}, "refractive_indices_for_light_polarised": {"across c": 1.946, "along c": 1.787}}, "structure": {"cell": {"a": 5.334, "c": 23.166}, "sites": [["Ca", "3a", 0, 0, 0], ["Ga", "6c", 0, 0, 0.4221], ["Sb", "6c", 0, 0, 0.2237], ["O", "3b", 0, 0, 0.5], ["O", "18f", 0.0115, 0.6446, 0.9361]], "relaxed_in": "r²SCAN", "starting_structure": "a calculated one, made by putting other elements into a structure from the Materials Project or the Crystallography Open Database and relaxing it with the learned potential PET-OMat"}, "ground_state": {"method": "r²SCAN", "program": "dft", "energy_above_hull_meV_per_atom": 56, "magnetic_order": "none"}, "notes_on_the_results": {"notes": ["The electrons' response keeps r²SCAN's own gap, which is about 3.6 eV on its k-mesh, though a mesh can miss the band edges. The cell is clamped, as above its acoustic resonances, so the part that a piezoelectric strain adds is left out.", "An assumed error of 0.06 eV/Å² in the force constants could change the largest r by about 0.58 pm/V.", "The product n³r is largest for about the same light and field as r.", "An assumed error of 0.06 eV/Å² in the force constants could change the r in the largest n³r over the permittivity by about 0.39 pm/V."]}, "run_times": {"this_property": ["r²SCAN DFPT Raman tensors and χ⁽²⁾ with their ground state (12 atoms, 3×3×3 k-mesh, 4×4×4 k-mesh for the density and further k-points of its own for the field's response): 83 s on 16 vCPUs (Intel Xeon).", "r²SCAN DFPT Γ-point phonons, permittivity and Born charges with their ground state (12 atoms, 49 k-points, further k-points of its own for the field's response): 82 s on 4 vCPUs (Intel Xeon 6975P-C).", "Together these used 28 vCPU-minutes."]}}